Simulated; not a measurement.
{"formula": "Co3Ni2", "space_group": "R-3m", "property": "optical response and colour of a metal", "method": {"name": "r²SCAN", "program": "dft", "known_error": "In our tests on 21 metals, its reflectance near 633 nm missed the measured one by 4 percentage points in the median, but by 19 to 28 in copper, TiN and AuAl₂, and in an earlier test by 38 in VN."}, "notes": ["The spectrum is that of independent particles, without local fields or spin–orbit coupling. The free electrons' damping isn't calculated, but taken as 0.1 eV. The transitions between bands are smeared by 0.1 eV, and their lifetimes, which would smooth peaks and dips, are left out.", "A reflectance is a flat surface's at normal incidence, and the colour is that of its mirror reflection in daylight. They and ε are means over polarisations. The film is free-standing and has that mean ε, and the sunlight is AM1.5G. The sphere is far smaller than the wavelength, and a value for a range is a mean over photon energy. The dip is the lowest clear local minimum from 390 to 750 nm, and its place is only rough.", "These are the figures of the magnetic order that is given, and can change much with that order. The plasma energy and colour can be far off if the moments are false.", "The lowest plasmon is taken as the first energy at which ε₁ rises through zero with an ε₂ under 2, or under 5 if that zero is sharp. The strongest peak of energy loss can lie far higher. Over 8 eV ε₁ often grazes zero, so the plasmon can be many eV wide, and another zero could have counted. Its energy hasn't been tested against measurement.", "The remaining notes are on the crystal's structure and ground state.", "r²SCAN puts the magnetic metals Cr, Fe and Co too low in energy beside many of their compounds, so one that has been made can seem unstable, most of all where that element is among its competing phases.", "r²SCAN can give a metal moments that are too large, or that the real one lacks, and can choose the wrong order."], "structure": {"cell": {"a": 2.459, "c": 30.414}, "sites": [["Co", "3a", 0, 0, 0], ["Co", "6c", 0, 0, 0.1994], ["Ni", "6c", 0, 0, 0.4]], "relaxed_in": "r²SCAN", "starting_structure": "a calculated one from the Alexandria database"}, "values": {"unscreened_plasma_energy_of_free_electrons_eV": 7.15, "least_unscreened_plasma_energy_over_polarisations_eV": 6.4, "polarisation_of_plasmon_and_onset": "across c", "lowest_plasmon_eV": 11.85, "interband_onset_eV": null, "reflectance_percent": {"450 nm": 63, "550 nm": 63, "633 nm": 67, "650 nm": 68}, "permittivity_at_633_nm": {"ε1": -12, "ε2": 22}, "dip_in_reflectance": {"wavelength_nm": 490, "reflectance_percent": 60}, "interband_ε2": {"0.5 eV": 63, "0.75 eV": 51, "1 eV": 39, "1.25 eV": 29, "1.5 eV": 25, "2 eV": 20, "3 eV": 16, "5 eV": 4.1}, "plasmonic_quality_−ε1/ε2_at_633_nm": 0.55, "colour_CIELAB": {"L*": 84, "a*": 3, "b*": 1, "C*": 4}, "sunlight_absorbed_by_an_opaque_piece_percent": 28, "daylight_through_a_10_nm_film_percent": 21, "width_of_hyperbolic_range_eV": 0.0, "absorption_of_a_small_sphere_in_water_um2_per_um3": {"400 to 700 nm": 13, "700 to 1350 nm": 3.4}, "mean_interband_ε2_from_800_to_2500_nm": 40}, "ground_state": {"method": "r²SCAN", "program": "dft", "energy_above_hull_meV_per_atom": 37, "magnetic_order": "ferromagnetic"}, "notes_on_the_results": {"notes": ["The free electrons' plasma energy is 7.15 eV (7.5 across c and 6.4 along c). The plasmon is given for light polarised across c, where the crystal conducts best. That polarisation's ε₁ first rises through zero at 10.67 eV, but with an ε₂ of 2.2 that is too damped to count as a plasmon. With such a loss a zero counts only if its width is under a fifth of its energy, and this one's width is 9.19 eV. The lowest zero that is sharp, or has little loss, is the plasmon at 11.85 eV.", "Up to 8 eV, the mean ε₂ of the transitions between bands has a local peak of 6.3 at 7.0 eV. For light polarised across c, the ε₂ of the transitions between bands is already over 1 at 0.3 eV, the lowest energy that is looked at, so no onset is given. A clear window, in which it stays under 1 just above the plasmon, is looked for only where the plasmon lies under 5 eV.", "At 633 nm, depending on the polarisation, it reflects 68% across c and 66% along c, a contrast of 2 points.", "The absorption of a small sphere of it in water has no strong, clear peak between 0.5 and 5 eV, but rises to 128 μm² per μm³ by 5 eV. The sphere's plasmon needs ε₁ near −3.5 and a small ε₂.", "From 6.46 eV to 6.72 eV, ε₁ is negative for one polarisation and positive for another. But to count as hyperbolic it has to be larger in size than ε₂ in both, and no such range is 0.05 eV wide. Within that stretch it comes nearest at 6.63 eV, where ε is −0.23 + 4.9i across c and 0.23 + 5.0i along c.", "The remaining notes are on the crystal's structure and ground state.", "Another structure of this formula, one built by analogy with a form of Fe₃Ni₂, in space group P4/mmm, lies 17 meV per atom below the crystal."]}, "run_times": {"this_property": ["r²SCAN single point with independent-particle optics (5 atoms, 1,600 k-points, 44 empty bands, spin-polarised): 41 min on 4 vCPUs (AMD EPYC)."]}}